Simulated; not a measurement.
{"formula": "BaGa2GeS6", "space_group": "P1", "property": "band gap", "method": {"name": "HSE06, without phonons or spin–orbit coupling, but for the values that name the coupling", "program": "dft", "known_error": "In our tests on 150 semiconductors to which it gave 1 to 4 eV, HSE06 missed the measured gap by 0.3 eV on average, and was up to about 1 eV too narrow in ionic ones."}, "notes": ["HSE06's band edges were sought on its k-mesh, at points where the ground state's bands lie at or near their edges, and where its own levels pointed to a narrower gap. So a place that symmetry doesn't fix is usually taken from those bands, and is only rough.", "Coordinates of k are in the reciprocal axes of the conventional cell."], "structure": {"cell": {"a": 6.245, "b": 6.287, "c": 6.389, "alpha": 99.55, "beta": 102.36, "gamma": 99.21}, "sites": [["Ba", "1a", 0, 0, 0], ["Ga", "1a", 0.2026, 0.4759, 0.5876], ["Ga", "1a", 0.4652, 0.6126, 0.174], ["Ge", "1a", 0.6181, 0.1887, 0.4479], ["S", "1a", 0.1296, 0.5603, 0.2535], ["S", "1a", 0.2946, 0.1356, 0.5388], ["S", "1a", 0.4277, 0.7439, 0.8619], ["S", "1a", 0.5659, 0.2763, 0.1216], ["S", "1a", 0.748, 0.8777, 0.4159], ["S", "1a", 0.8837, 0.4138, 0.7164]], "relaxed_in": "r²SCAN", "starting_structure": "a calculated one from the Materials Project"}, "values": {"band_gap_eV": 3.85, "gap_type": "indirect", "valence_top_at": "Γ", "conduction_bottom_at": "near k = (0.29, 0.37, −0.46)", "least_direct_gap_eV": 3.92, "least_direct_gap_at": "Γ", "band_gap_with_spin_orbit_eV": 3.84}, "measured": ["Measured on BaGa2GeS6 (R3): band gap 3.37 eV.", "Measured on BaGa2GeS6 (alloy, R3): band gap 3.23 eV.", "Measured on BaGa2GeS6 (trigonal, R3): band gap 3.23 eV.", "Measured on BaGa2GeS6 (trigonal, R3): band gap 3.26 eV."], "ground_state": {"method": "r²SCAN", "program": "dft", "energy_above_hull_meV_per_atom": 0, "band_gap_eV": 3.18, "magnetic_order": "none"}, "notes_on_the_results": {"notes": ["The gap with spin–orbit coupling is HSE06's, less the 0.01 eV that the coupling takes from the gap in r²SCAN on this structure."]}, "run_times": {"this_property": ["HSE06 single point with band energies (10 atoms, 3×3×3 k-mesh, bands at 12 k-points): 27 s on 16 vCPUs (AMD EPYC).", "r²SCAN+SOC single point with band energies (10 atoms, 48 k-points, with a search for the band edges over many further k-points): 46 s on 16 vCPUs (AMD EPYC).", "Together these used 19 vCPU-minutes.", "Of these, the runs added for a study of the band edges with spin–orbit coupling (methods run: r²SCAN+SOC) used 12 vCPU-minutes.", "A calculation may also rest on runs that weren't added for it."]}}